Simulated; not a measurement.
{"material": "P2₁/m MoTe₂(001) on P6₃/mmc Cr₂AlC(0001)", "family": "joints between two conductors", "design": {"substrate": "Cr2AlC", "film": "MoTe2 P2_1/m", "fit": 1}, "method": "One abrupt interface between two stoichiometric slabs in vacuum, at 0 K, with the film strained to the substrate. Indices are on the axes of each space group's standard setting. Each crystal was relaxed beforehand in r²SCAN+rVV10 in VASP. The learned potential PET-MAD ranked its faces and endings, and with D3 chose the arrangement, and but for magnetic metals and some other magnets set the film's thinning and inner displacements and each slab's far face, which DFT holds as they are. r²SCAN+rVV10 in our DFT code (PAW, 480 eV, dipole correction) relaxed up to 6 Å on each side of the interface, and the same atoms of each slab alone, for up to three pairs of endings. The values are those of the pair with the highest work of separation less the cost of its two cuts, which is the potential's less what the bare slabs gain in DFT.", "check_against_measurements": {"summary": "The works were compared with published values for 30 pairs. The 6 pairs of solid elements, whose values rest on estimated surface energies, were 0.27 J/m² off (root mean square), but the 24 of a metal on a carbide, nitride or boride, mostly measured as liquid drops and then raised by 28% (the median by which the solid metals' calculated surface energies exceed their liquids' measured surface tensions), were 1.3 J/m² too high on average, and their differences hardly beat predicting none (1.15 against 1.26 J/m²). The work functions of 41 faces, nearly all of elements, were 0.31 eV off, and 0.11 eV too low on average. Works between other compounds, and the distance, are unchecked. About a fifth of the library was added after this comparison: most of its magnets, ordered alloys and semimetals, every crystal of over 24 atoms, and those with Pr, Nd or a noble gas.", "properties": {"work of separation": {"bar": "missed, with an error in a change of 1.18 J/m², against a bar of 0.45 and 1.44 for predicting no change", "least_change_taken_as_resolved": "1.45 J/m²"}, "contact potential": {"bar": "missed, with an error in a change of 0.41 eV, against a bar of 0.30 and 0.82 for predicting no change", "least_change_taken_as_resolved": "0.45 eV"}}}, "warnings": ["Nothing tests whether the two crystals would react, or whether this interface could be grown. Other faces, endings or oxygen contents can give very different values."], "caution": "Some of these results are doubtful; see the notes after them.", "substrate": {"formula": "Cr2AlC", "space_group": "P6_3/mmc", "lattice_lengths_A": [2.824, 2.824, 12.603], "face": "(0001)", "cells_in_the_ending": 1, "outer_planes_before_relaxing": "Cr, C at 1.1 Å, Cr at 2.1 Å", "bare_work_function_eV": 4.72}, "film": {"formula": "MoTe2", "space_group": "P2_1/m", "lattice_lengths_A": [6.331, 3.497, 14.167], "face": "(001)", "cells_in_the_ending": 1, "outer_planes_before_relaxing": "Te, Te at 0.6 Å, Mo₂ at 2.1 Å", "note": "The lattice lengths are the unstrained crystal's, and the bare levels the strained film's.", "bare_work_function_eV": 4.84}, "fit": "6 cells of MoTe₂(001) on 19 of Cr₂AlC(0001), with [1-30] along [7-810], in 131.2 Å² and 224 atoms; the film is strained by +1.6% and −2.8% in the plane and +1.1% along its normal", "values": {"work_of_separation_J_per_m2": 2.0, "shortest_distance_across_A": 2.45, "contact_potential_eV": 0.11}, "standard_errors": {"contact_potential_eV": 0.01}, "definitions": {"work_of_separation_J_per_m2": "The energy to part the interface into two relaxed slabs, with the film still strained.", "shortest_distance_across_A": "The shortest distance between an atom of the substrate and one of the film.", "contact_potential_eV": "The film's work function less the substrate's, on the bare faces that join.", "standard_errors": "Rough allowances for tied endings, a field in a slab, charge in r²SCAN's bands or a semimetal's gap on the k-mesh. They aren't statistical, and leave out the method's own error."}, "search": ["the learned potential PET-MAD, with D3's dispersion, relaxed 128 placings of 4 pairs of endings, and has a work of separation of 2.10 J/m² for this one", "Cr₂AlC ends, before relaxing and in one cell of its face, in Cr, C at 1.1 Å, Cr at 2.1 Å", "MoTe₂ ends, before relaxing and in one cell of its face, in Te, Te at 0.6 Å, Mo₂ at 2.1 Å"], "other_endings": ["in the same DFT with MoTe₂ ending in another arrangement of the same planes, which ranks 0.01 J/m² behind: contact potential +0.09 eV and work of separation 1.99 J/m² (its joined cell's furthest atom, of Te, moved 0.34 Å)", "in the same DFT with Cr₂AlC ending in Al, Cr at 2.1 Å, which ranks 1.31 J/m² behind: contact potential +0.34 eV and work of separation 0.65 J/m² (its joined cell's furthest atom, of Te, moved 0.82 Å)", "another pair of endings ties with the first, in this ranking or in the potential's alone, so its values could have come first"], "bonding": "shortest distance across 2.45 Å (Te–Cr, the film's atom first); contacts within 1.17 times their covalent radii and 0.7 Å of both atoms' shortest: Te–Cr 14.5 per nm² at 2.45–2.91 Å", "structure": {"cell_A": [[-1.412, -12.229, 0.0], [9.885, -7.338, 0.0], [0.0, 0.0, 38.4]], "symbols": "Al Cr C Cr Al Cr C Cr Al Cr C Cr Al Cr C Cr Al Cr C Cr Al Cr C Cr Al Cr C Cr Al Cr C Cr Al Cr C Cr Al Cr C Cr Al Cr C Cr Al Cr C Cr Al Cr C Cr Al Cr C Cr Al Cr C Cr Al Cr C Cr Al Cr C Cr Al Cr C Cr Al Cr C Cr Al Cr C Cr Al Cr C Cr Al Cr C Cr Al Cr C Cr Al Cr C Cr Al Cr C Cr Al Cr C Cr Al Cr C Cr Al Cr C Cr Al Cr C Cr Al Cr C Cr Al Cr C Cr Al Cr C Cr Al Cr C Cr Al Cr C Cr Al Cr C Cr Al Cr C Cr Al Cr C Cr Al Cr C Cr Te Te Mo Mo Te Te Te Te Mo Mo Te Te Te Te Mo Mo Te Te Te Te Mo Mo Te Te Te Te Mo Mo Te Te Te Te Mo Mo Te Te Te Te Mo Mo Te Te Te Te Mo Mo Te Te Te Te Mo Mo Te Te Te Te Mo Mo Te Te Te Te Mo Mo Te Te Te Te Mo Mo Te Te", "substrate_atoms": 152, "positions_from_the_learned_potential_A": [[2.82, -13.04, 7.23], [4.24, -13.86, 9.4], [2.82, -14.67, 10.46], [2.83, -13.04, 11.54], [4.24, -13.85, 13.65], [2.82, -13.01, 15.75], [2.8, -14.68, 16.76], [4.2, -13.89, 17.77], [1.41, -10.59, 7.23], [2.82, -11.41, 9.4], [1.41, -12.23, 10.46], [1.41, -10.6, 11.54], [2.83, -11.41, 13.64], [1.44, -10.6, 15.75], [1.42, -12.23, 16.87], [2.76, -11.37, 17.97], [-0.0, -8.15, 7.23], [1.41, -8.97, 9.4], [-0.0, -9.78, 10.46], [0.0, -8.15, 11.54], [1.41, -8.97, 13.64], [-0.01, -8.16, 15.71], [0.0, -9.79, 16.78], [1.39, -8.93, 17.83], [7.06, -15.48, 7.23], [8.47, -16.3, 9.4], [7.06, -17.12, 10.46], [7.06, -15.49, 11.54], [8.46, -16.31, 13.63], [7.06, -15.49, 15.72], [7.04, -17.12, 16.79], [8.46, -16.34, 17.82], [5.64, -13.04, 7.23], [7.06, -13.86, 9.4], [5.65, -14.67, 10.46], [5.65, -13.04, 11.54], [7.05, -13.85, 13.64], [5.66, -13.03, 15.77], [5.66, -14.69, 16.82], [7.05, -13.94, 17.93], [4.23, -10.59, 7.23], [5.65, -11.41, 9.4], [4.24, -12.23, 10.46], [4.24, -10.6, 11.54], [5.65, -11.41, 13.66], [4.23, -10.59, 15.78], [4.21, -12.2, 16.88], [5.64, -11.42, 17.91], [2.82, -8.15, 7.23], [4.24, -8.97, 9.4], [2.82, -9.78, 10.46], [2.83, -8.15, 11.54], [4.24, -8.97, 13.64], [2.85, -8.18, 15.74], [2.84, -9.78, 16.89], [4.24, -8.88, 17.95], [1.41, -5.7, 7.23], [2.82, -6.52, 9.4], [1.41, -7.33, 10.46], [1.41, -5.7, 11.54], [2.83, -6.53, 13.63], [1.4, -5.7, 15.69], [1.42, -7.34, 16.75], [2.82, -6.49, 17.82], [-0.0, -3.26, 7.23], [1.41, -4.07, 9.4], [-0.0, -4.89, 10.46], [0.0, -3.26, 11.54], [1.41, -4.07, 13.63], [-0.01, -3.27, 15.73], [-0.0, -4.9, 16.8], [1.44, -4.1, 17.82], [8.47, -13.04, 7.23], [-0.0, -6.52, 9.4], [8.47, -14.67, 10.46], [8.47, -13.04, 11.54], [-0.02, -6.52, 13.63], [8.44, -13.04, 15.76], [8.46, -14.68, 16.82], [0.02, -6.56, 17.83], [7.06, -10.59, 7.23], [8.47, -11.41, 9.4], [7.06, -12.23, 10.46], [7.06, -10.6, 11.54], [8.46, -11.42, 13.64], [7.06, -10.63, 15.78], [7.07, -12.25, 16.93], [8.55, -11.48, 17.95], [5.64, -8.15, 7.23], [7.06, -8.97, 9.4], [5.65, -9.78, 10.46], [5.65, -8.15, 11.54], [7.06, -8.98, 13.65], [5.64, -8.17, 15.73], [5.63, -9.78, 16.88], [7.09, -8.95, 17.8], [4.23, -5.7, 7.23], [5.65, -6.52, 9.4], [4.24, -7.33, 10.46], [4.24, -5.7, 11.54], [5.65, -6.53, 13.63], [4.26, -5.72, 15.72], [4.25, -7.33, 16.83], [5.68, -6.48, 17.89], [2.82, -3.26, 7.23], [4.24, -4.07, 9.4], [2.82, -4.89, 10.46], [2.83, -3.26, 11.54], [4.24, -4.08, 13.63], [2.82, -3.24, 15.71], [2.83, -4.89, 16.73], [4.21, -4.08, 17.84], [-0.0, -13.04, 7.23], [1.41, -13.86, 9.4], [1.41, -2.44, 10.46], [0.0, -13.04, 11.54], [1.42, -13.85, 13.63], [0.02, -13.04, 15.74], [1.42, -2.45, 16.8], [1.4, -13.87, 17.9], [8.47, -17.93, 7.23], [-0.0, -11.41, 9.4], [8.47, -19.56, 10.46], [8.47, -17.93, 11.54], [0.01, -11.41, 13.64], [8.47, -17.95, 15.71], [0.0, -0.02, 16.8], [-0.03, -11.39, 17.85], [8.47, -8.15, 7.23], [-0.0, -1.63, 9.4], [8.47, -9.78, 10.46], [8.47, -8.15, 11.54], [0.0, -1.63, 13.64], [8.48, -8.18, 15.73], [8.49, -9.83, 16.85], [0.04, -1.66, 17.88], [7.06, -5.7, 7.23], [8.47, -6.52, 9.4], [7.06, -7.33, 10.46], [7.06, -5.7, 11.54], [8.47, -6.53, 13.64], [7.05, -5.71, 15.72], [7.05, -7.33, 16.79], [8.49, -6.52, 17.82], [4.23, -15.48, 7.23], [5.65, -16.3, 9.4], [5.65, -4.89, 10.46], [4.24, -15.49, 11.54], [5.65, -16.31, 13.63], [4.25, -15.5, 15.72], [5.65, -4.89, 16.8], [5.64, -16.34, 17.89], [1.43, -12.8, 31.17], [4.94, -13.19, 30.61], [2.98, -11.74, 29.22], [5.09, -15.5, 29.01], [3.13, -14.06, 27.64], [1.7, -10.77, 27.05], [3.57, -12.28, 24.08], [0.15, -11.89, 23.64], [1.96, -13.41, 22.14], [4.85, -13.46, 22.08], [2.11, -11.05, 20.6], [3.36, -14.3, 20.05], [3.54, -9.94, 31.17], [7.05, -10.34, 30.61], [5.1, -8.89, 29.22], [7.2, -12.65, 29.01], [5.25, -11.2, 27.64], [3.82, -7.92, 27.05], [5.86, -9.37, 24.25], [2.25, -8.94, 23.54], [4.31, -10.36, 22.32], [7.31, -10.24, 22.17], [4.16, -8.23, 20.53], [5.65, -11.48, 20.4], [5.66, -7.09, 31.17], [9.17, -7.48, 30.61], [7.22, -6.03, 29.22], [9.32, -9.8, 29.01], [7.37, -8.35, 27.64], [5.93, -5.06, 27.05], [7.93, -6.51, 24.02], [4.39, -6.16, 23.61], [6.3, -7.65, 22.2], [9.3, -7.5, 21.98], [6.24, -5.32, 20.34], [7.68, -8.6, 20.15], [6.37, -16.47, 31.17], [-0.01, -9.52, 30.61], [7.92, -15.41, 29.22], [0.14, -11.84, 29.01], [8.07, -17.72, 27.64], [6.64, -14.44, 27.05], [8.62, -15.97, 24.11], [5.09, -15.62, 23.62], [7.1, -16.93, 22.09], [0.01, -9.7, 22.01], [6.88, -14.65, 20.46], [8.43, -17.96, 19.94], [8.49, -13.61, 31.17], [2.11, -6.67, 30.61], [0.16, -5.22, 29.22], [2.26, -8.98, 29.01], [0.31, -7.53, 27.64], [8.76, -11.59, 27.05], [0.78, -5.7, 23.93], [7.16, -12.72, 23.5], [9.07, -14.29, 22.1], [2.29, -6.61, 21.95], [9.06, -11.84, 20.6], [0.7, -7.8, 20.07], [0.72, -3.42, 31.17], [4.23, -3.81, 30.61], [2.28, -2.37, 29.22], [4.38, -6.13, 29.01], [2.42, -4.68, 27.64], [0.99, -1.4, 27.05], [3.03, -2.97, 24.11], [9.48, -9.74, 23.67], [1.49, -3.79, 22.08], [4.32, -3.94, 21.95], [1.27, -1.65, 20.32], [2.71, -4.9, 19.96]], "relaxed_positions_A": [[2.82, -13.04, 7.23], [4.24, -13.86, 9.4], [2.82, -14.67, 10.46], [2.83, -13.04, 11.54], [4.23, -13.84, 13.63], [2.81, -13.01, 15.72], [2.79, -14.66, 16.75], [4.19, -13.89, 17.77], [1.41, -10.59, 7.23], [2.82, -11.41, 9.4], [1.41, -12.23, 10.46], [1.41, -10.6, 11.54], [2.83, -11.4, 13.63], [1.44, -10.59, 15.73], [1.41, -12.22, 16.83], [2.78, -11.39, 17.89], [-0.0, -8.15, 7.23], [1.41, -8.97, 9.4], [-0.0, -9.78, 10.46], [0.0, -8.15, 11.54], [1.42, -8.97, 13.62], [-0.01, -8.15, 15.67], [0.01, -9.78, 16.75], [1.4, -8.9, 17.77], [7.06, -15.48, 7.23], [8.47, -16.3, 9.4], [7.06, -17.12, 10.46], [7.06, -15.49, 11.54], [8.46, -16.3, 13.61], [7.05, -15.48, 15.7], [7.05, -17.11, 16.74], [8.48, -16.34, 17.75], [5.64, -13.04, 7.23], [7.06, -13.86, 9.4], [5.65, -14.67, 10.46], [5.65, -13.04, 11.54], [7.05, -13.85, 13.63], [5.65, -13.04, 15.74], [5.65, -14.69, 16.82], [7.06, -13.92, 17.86], [4.23, -10.59, 7.23], [5.65, -11.41, 9.4], [4.24, -12.23, 10.46], [4.24, -10.6, 11.54], [5.65, -11.41, 13.64], [4.23, -10.58, 15.76], [4.2, -12.21, 16.84], [5.65, -11.41, 17.8], [2.82, -8.15, 7.23], [4.24, -8.97, 9.4], [2.82, -9.78, 10.46], [2.83, -8.15, 11.54], [4.24, -8.97, 13.63], [2.86, -8.16, 15.71], [2.84, -9.77, 16.86], [4.24, -8.9, 17.88], [1.41, -5.7, 7.23], [2.82, -6.52, 9.4], [1.41, -7.33, 10.46], [1.41, -5.7, 11.54], [2.83, -6.53, 13.61], [1.39, -5.71, 15.64], [1.42, -7.33, 16.71], [2.83, -6.46, 17.73], [-0.0, -3.26, 7.23], [1.41, -4.07, 9.4], [-0.0, -4.89, 10.46], [0.0, -3.26, 11.54], [1.4, -4.07, 13.6], [-0.02, -3.27, 15.7], [-0.0, -4.91, 16.78], [1.46, -4.11, 17.73], [8.47, -13.04, 7.23], [-0.0, -6.52, 9.4], [8.47, -14.67, 10.46], [8.47, -13.04, 11.54], [-0.02, -6.52, 13.61], [8.45, -13.05, 15.73], [8.47, -14.68, 16.8], [0.04, -6.56, 17.77], [7.06, -10.59, 7.23], [8.47, -11.41, 9.4], [7.06, -12.23, 10.46], [7.06, -10.6, 11.54], [8.46, -11.42, 13.63], [7.06, -10.62, 15.74], [7.08, -12.26, 16.86], [8.53, -11.45, 17.86], [5.64, -8.15, 7.23], [7.06, -8.97, 9.4], [5.65, -9.78, 10.46], [5.65, -8.15, 11.54], [7.06, -8.98, 13.63], [5.65, -8.15, 15.72], [5.64, -9.76, 16.84], [7.1, -8.95, 17.78], [4.23, -5.7, 7.23], [5.65, -6.52, 9.4], [4.24, -7.33, 10.46], [4.24, -5.7, 11.54], [5.66, -6.54, 13.61], [4.26, -5.72, 15.66], [4.27, -7.32, 16.8], [5.68, -6.45, 17.81], [2.82, -3.26, 7.23], [4.24, -4.07, 9.4], [2.82, -4.89, 10.46], [2.83, -3.26, 11.54], [4.24, -4.07, 13.6], [2.82, -3.23, 15.65], [2.83, -4.88, 16.64], [4.19, -4.08, 17.74], [-0.0, -13.04, 7.23], [1.41, -13.86, 9.4], [1.41, -2.44, 10.46], [0.0, -13.04, 11.54], [1.42, -13.84, 13.61], [0.01, -13.04, 15.69], [1.41, -2.45, 16.74], [1.34, -13.88, 17.83], [8.47, -17.93, 7.23], [-0.0, -11.41, 9.4], [8.47, -19.56, 10.46], [8.47, -17.93, 11.54], [0.01, -11.41, 13.62], [8.48, -17.94, 15.66], [0.0, -0.01, 16.75], [-0.04, -11.4, 17.78], [8.47, -8.15, 7.23], [-0.0, -1.63, 9.4], [8.47, -9.78, 10.46], [8.47, -8.15, 11.54], [0.0, -1.63, 13.62], [8.48, -8.17, 15.69], [8.49, -9.81, 16.81], [0.04, -1.65, 17.8], [7.06, -5.7, 7.23], [8.47, -6.52, 9.4], [7.06, -7.33, 10.46], [7.06, -5.7, 11.54], [8.47, -6.53, 13.61], [7.06, -5.71, 15.67], [7.06, -7.33, 16.77], [8.49, -6.5, 17.75], [4.23, -15.48, 7.23], [5.65, -16.3, 9.4], [5.65, -4.89, 10.46], [4.24, -15.49, 11.54], [5.65, -16.3, 13.61], [4.24, -15.48, 15.69], [5.65, -4.88, 16.73], [5.61, -16.35, 17.8], [0.69, -12.24, 31.28], [4.2, -12.63, 30.72], [2.24, -11.18, 29.32], [4.35, -14.95, 29.11], [2.39, -13.5, 27.74], [0.96, -10.21, 27.15], [3.68, -12.25, 24.24], [0.22, -11.9, 23.59], [2.25, -13.25, 22.2], [5.1, -13.19, 22.13], [2.1, -11.05, 20.54], [3.58, -14.24, 20.16], [2.81, -9.38, 31.28], [6.32, -9.78, 30.72], [4.36, -8.33, 29.32], [6.47, -12.09, 29.11], [4.51, -10.64, 27.74], [3.08, -7.36, 27.15], [5.8, -9.4, 24.27], [2.23, -8.93, 23.48], [4.26, -10.46, 22.3], [7.1, -10.46, 22.14], [4.18, -8.23, 20.55], [5.57, -11.43, 20.25], [4.93, -6.53, 31.28], [8.44, -6.92, 30.72], [6.48, -5.48, 29.32], [8.59, -9.24, 29.11], [6.63, -7.79, 27.74], [5.2, -4.51, 27.15], [7.97, -6.51, 24.01], [4.46, -6.16, 23.56], [6.32, -7.74, 22.23], [9.33, -7.45, 21.92], [6.26, -5.32, 20.34], [7.67, -8.68, 20.2], [5.63, -15.91, 31.28], [-0.74, -8.96, 30.72], [7.19, -14.85, 29.32], [-0.59, -11.28, 29.11], [7.34, -17.16, 27.74], [5.9, -13.88, 27.15], [8.65, -15.93, 24.08], [5.15, -15.6, 23.5], [7.16, -16.92, 22.06], [-0.01, -9.73, 21.99], [6.99, -14.55, 20.53], [8.42, -17.93, 19.9], [7.75, -13.05, 31.28], [1.37, -6.11, 30.72], [-0.58, -4.66, 29.32], [1.53, -8.42, 29.11], [-0.43, -6.97, 27.74], [8.02, -11.03, 27.15], [0.93, -5.69, 24.03], [7.36, -12.75, 23.68], [9.26, -14.18, 22.14], [2.34, -6.55, 21.93], [8.99, -11.79, 20.55], [0.74, -7.84, 20.09], [-0.02, -2.86, 31.28], [3.49, -3.25, 30.72], [1.54, -1.81, 29.32], [3.64, -5.57, 29.11], [1.69, -4.12, 27.74], [0.26, -0.84, 27.15], [3.0, -2.92, 24.01], [9.45, -9.8, 23.51], [1.45, -3.93, 22.03], [4.28, -3.94, 21.88], [1.35, -1.62, 20.32], [2.72, -4.89, 19.88]], "largest_force_eV_per_A": 0.068}, "notes_on_the_results": {"warnings": ["MoTe₂ has few states at its Fermi level, which its faces, strain or doping can therefore move, and it's calculated without spin–orbit coupling."]}, "run_times": ["structure search with the learned potential PET-MAD and D3 (224 atoms): 654 s on 16 vCPUs (AMD EPYC).", "r²SCAN+rVV10 relaxation of a slab in our DFT code, 7 runs (72 to 224 atoms): 67 to 1,358 s each on 16 vCPUs (AMD EPYC, Intel Xeon).", "r²SCAN+rVV10 single point of a slab in our DFT code, 3 runs (224 atoms): 376 to 787 s each on 60 vCPUs (AMD EPYC, Intel Xeon).", "r²SCAN+rVV10 single point of a slab in our DFT code, 4 runs (72 to 152 atoms): 96 to 345 s each on 16 vCPUs (AMD EPYC)."]}